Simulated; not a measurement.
{"formula": "Sr3CuMnO6", "space_group": "C2/c", "property": "infrared spectrum", "method": {"name": "r²SCAN+U (U = 1.7 eV on Mn), from the harmonic vibrations at Γ and the Born charges, with those charges from Berry phases, and with the electronic permittivity in HSE06", "program": "dft", "known_error": "In our tests of r²SCAN on 200 measured infrared and Raman lines of 41 crystals, half of the frequencies were within 1.6% and nine in ten within 7%, soft ones worst, but no intensity was compared with a measurement; none of those tests was on a magnet."}, "notes": ["In our tests HSE06's electronic permittivity was 5% below the measured one in MnO, and 7 to 25% below PBEsol+U's in four oxides.", "By symmetry, the optical modes are 14Ag + 16Bg, seen in Raman spectra alone; and 16Au + 17Bu, seen in infrared spectra alone.", "Only a few kinds of bond are examined in naming a mode's motion, so it may also stretch others.", "The magnetic order has less symmetry than the atoms, and the modes are averaged over its domains, so any splitting that it causes is left out.", "The lines are at their harmonic, transverse frequencies. Stability away from Γ wasn't calculated. Intensities are areas, averaged over directions and for a mole of the formula as it's written. A relative one has the largest as 100, and is null where symmetry forbids the line. Brackets give the direction of the field that is absorbed. Only the main shares of the kinetic energy are given.", "The remaining notes are on the crystal's structure and ground state.", "r²SCAN binds monovalent Cu in oxides too weakly against divalent Cu and the metal, by about 0.1 eV for each Cu atom in our test against measurement. So it makes Cu₂O unstable against CuO and Cu, though the real one is stable.", "r²SCAN+U can choose the wrong magnetic order, or give one to a crystal that really has none."], "caution": "The crystal's structure or ground state is in some doubt; see the notes after the results.", "values": {"infrared_active_lines": 33, "strongest_line_cm-1": 417, "its_intensity_km_per_mol": 1355, "total_intensity_km_per_mol": 7552, "highest_polar_longitudinal_frequency_cm-1": 638, "lines": [{"frequency_cm-1": 113, "symmetry": "Au (∥ b)", "relative_intensity": 0, "raman_active": false, "kinetic_energy": "Sr 84%"}, {"frequency_cm-1": 115, "symmetry": "Bg", "relative_intensity": null, "raman_active": true, "kinetic_energy": "Sr 87%"}, {"frequency_cm-1": 116, "symmetry": "Bu (⊥ b)", "relative_intensity": 0, "raman_active": false, "kinetic_energy": "Sr 98%"}, {"frequency_cm-1": 117, "symmetry": "Bu (⊥ b)", "relative_intensity": 0, "raman_active": false, "kinetic_energy": "Sr 82%"}, {"frequency_cm-1": 118, "symmetry": "Ag", "relative_intensity": null, "raman_active": true, "kinetic_energy": "Cu 51%, Sr 48%"}, {"frequency_cm-1": 121, "symmetry": "Ag", "relative_intensity": null, "raman_active": true, "kinetic_energy": "Sr 81%"}, {"frequency_cm-1": 124, "symmetry": "Bg", "relative_intensity": null, "raman_active": true, "kinetic_energy": "Sr 83%"}, {"frequency_cm-1": 134, "symmetry": "Ag", "relative_intensity": null, "raman_active": true, "kinetic_energy": "Sr 93%"}, {"frequency_cm-1": 139, "symmetry": "Au (∥ b)", "relative_intensity": 0, "raman_active": false, "kinetic_energy": "Cu 57%, Sr 33%"}, {"frequency_cm-1": 145, "symmetry": "Bg", "relative_intensity": null, "raman_active": true, "kinetic_energy": "Cu 43%, Sr 36%, O 21%"}, {"frequency_cm-1": 151, "symmetry": "Bu (⊥ b)", "relative_intensity": 5, "raman_active": false, "kinetic_energy": "Sr 56%, Cu 24%"}, {"frequency_cm-1": 154, "symmetry": "Bg", "relative_intensity": null, "raman_active": true, "kinetic_energy": "Sr 93%"}, {"frequency_cm-1": 161, "symmetry": "Ag", "relative_intensity": null, "raman_active": true, "kinetic_energy": "Sr 75%, Cu 18%"}, {"frequency_cm-1": 162, "symmetry": "Bu (⊥ b)", "relative_intensity": 2, "raman_active": false, "kinetic_energy": "Sr 51%, O 22%, Mn 22%"}, {"frequency_cm-1": 166, "symmetry": "Au (∥ b)", "relative_intensity": 1, "raman_active": false, "kinetic_energy": "Sr 83%"}, {"frequency_cm-1": 168, "symmetry": "Au (∥ b)", "relative_intensity": 4, "raman_active": false, "kinetic_energy": "Sr 78%"}, {"frequency_cm-1": 176, "symmetry": "Bu (⊥ b)", "relative_intensity": 15, "raman_active": false, "kinetic_energy": "Cu 52%, Sr 34%"}, {"frequency_cm-1": 179, "symmetry": "Bg", "relative_intensity": null, "raman_active": true, "kinetic_energy": "Sr 89%"}, {"frequency_cm-1": 192, "symmetry": "Ag", "relative_intensity": null, "raman_active": true, "kinetic_energy": "Sr 77%"}, {"frequency_cm-1": 199, "symmetry": "Bg", "relative_intensity": null, "raman_active": true, "kinetic_energy": "Cu 39%, Sr 38%, O 23%"}, {"frequency_cm-1": 203, "symmetry": "Bg", "relative_intensity": null, "raman_active": true, "kinetic_energy": "Sr 51%, O 28%, Cu 22%"}, {"frequency_cm-1": 204, "symmetry": "Au (∥ b)", "relative_intensity": 34, "raman_active": false, "kinetic_energy": "O 47%, Mn 32%, Sr 19%"}, {"frequency_cm-1": 213, "symmetry": "Bg", "relative_intensity": null, "raman_active": true, "kinetic_energy": "O 84%"}, {"frequency_cm-1": 214, "symmetry": "Bu (⊥ b)", "relative_intensity": 2, "raman_active": false, "kinetic_energy": "Sr 38%, O 37%, Mn 19%"}, {"frequency_cm-1": 225, "symmetry": "Ag", "relative_intensity": null, "raman_active": true, "kinetic_energy": "O 93%"}, {"frequency_cm-1": 239, "symmetry": "Au (∥ b)", "relative_intensity": 14, "raman_active": false, "kinetic_energy": "O 40%, Mn 29%, Sr 29%"}, {"frequency_cm-1": 240, "symmetry": "Bu (⊥ b)", "relative_intensity": 37, "raman_active": false, "kinetic_energy": "O 39%, Mn 30%, Sr 18%"}, {"frequency_cm-1": 261, "symmetry": "Ag", "relative_intensity": null, "raman_active": true, "kinetic_energy": "O 82%, Sr 17%"}, {"frequency_cm-1": 264, "symmetry": "Au (∥ b)", "relative_intensity": 3, "raman_active": false, "kinetic_energy": "Mn 48%, O 39%"}, {"frequency_cm-1": 276, "symmetry": "Bu (⊥ b)", "relative_intensity": 2, "raman_active": false, "kinetic_energy": "O 85%"}, {"frequency_cm-1": 280, "symmetry": "Bg", "relative_intensity": null, "raman_active": true, "kinetic_energy": "O 59%, Cu 30%"}, {"frequency_cm-1": 292, "symmetry": "Ag", "relative_intensity": null, "raman_active": true, "kinetic_energy": "O 100%", "motion": "stretches Cu–O"}, {"frequency_cm-1": 298, "symmetry": "Bu (⊥ b)", "relative_intensity": 34, "raman_active": false, "kinetic_energy": "O 48%, Cu 28%, Mn 16%"}, {"frequency_cm-1": 301, "symmetry": "Au (∥ b)", "relative_intensity": 3, "raman_active": false, "kinetic_energy": "O 96%"}, {"frequency_cm-1": 334, "symmetry": "Au (∥ b)", "relative_intensity": 0, "raman_active": false, "kinetic_energy": "O 95%"}, {"frequency_cm-1": 339, "symmetry": "Bg", "relative_intensity": null, "raman_active": true, "kinetic_energy": "O 78%, Cu 21%", "motion": "stretches Cu–O"}, {"frequency_cm-1": 369, "symmetry": "Bu (⊥ b)", "relative_intensity": 2, "raman_active": false, "kinetic_energy": "O 77%, Mn 21%"}, {"frequency_cm-1": 372, "symmetry": "Bu (⊥ b)", "relative_intensity": 25, "raman_active": false, "kinetic_energy": "O 77%"}, {"frequency_cm-1": 394, "symmetry": "Au (∥ b)", "relative_intensity": 5, "raman_active": false, "kinetic_energy": "O 89%"}, {"frequency_cm-1": 396, "symmetry": "Ag", "relative_intensity": null, "raman_active": true, "kinetic_energy": "O 99%"}, {"frequency_cm-1": 405, "symmetry": "Bg", "relative_intensity": null, "raman_active": true, "kinetic_energy": "O 97%"}, {"frequency_cm-1": 413, "symmetry": "Au (∥ b)", "relative_intensity": 5, "raman_active": false, "kinetic_energy": "O 79%, Mn 20%"}, {"frequency_cm-1": 417, "symmetry": "Bu (⊥ b)", "relative_intensity": 100, "raman_active": false, "kinetic_energy": "O 70%, Mn 28%"}, {"frequency_cm-1": 419, "symmetry": "Bu (⊥ b)", "relative_intensity": 22, "raman_active": false, "kinetic_energy": "O 72%, Mn 23%"}, {"frequency_cm-1": 427, "symmetry": "Bg", "relative_intensity": null, "raman_active": true, "kinetic_energy": "O 97%"}, {"frequency_cm-1": 428, "symmetry": "Au (∥ b)", "relative_intensity": 30, "raman_active": false, "kinetic_energy": "O 70%, Mn 29%"}, {"frequency_cm-1": 428, "symmetry": "Ag", "relative_intensity": null, "raman_active": true, "kinetic_energy": "O 98%"}, {"frequency_cm-1": 450, "symmetry": "Bg", "relative_intensity": null, "raman_active": true, "kinetic_energy": "O 89%", "motion": "stretches Cu–O"}, {"frequency_cm-1": 456, "symmetry": "Bu (⊥ b)", "relative_intensity": 20, "raman_active": false, "kinetic_energy": "O 85%"}, {"frequency_cm-1": 460, "symmetry": "Au (∥ b)", "relative_intensity": 41, "raman_active": false, "kinetic_energy": "O 65%, Mn 34%", "motion": "stretches Mn–O"}, {"frequency_cm-1": 473, "symmetry": "Bu (⊥ b)", "relative_intensity": 60, "raman_active": false, "kinetic_energy": "O 57%, Mn 39%", "motion": "stretches Mn–O"}, {"frequency_cm-1": 483, "symmetry": "Ag", "relative_intensity": null, "raman_active": true, "kinetic_energy": "O 100%", "motion": "stretches Mn–O"}, {"frequency_cm-1": 496, "symmetry": "Bg", "relative_intensity": null, "raman_active": true, "kinetic_energy": "O 99%", "motion": "stretches Mn–O"}, {"frequency_cm-1": 502, "symmetry": "Bu (⊥ b)", "relative_intensity": 28, "raman_active": false, "kinetic_energy": "O 85%", "motion": "stretches Mn–O"}, {"frequency_cm-1": 511, "symmetry": "Ag", "relative_intensity": null, "raman_active": true, "kinetic_energy": "O 100%", "motion": "stretches Cu–O"}, {"frequency_cm-1": 512, "symmetry": "Ag", "relative_intensity": null, "raman_active": true, "kinetic_energy": "O 100%", "motion": "stretches Mn–O"}, {"frequency_cm-1": 519, "symmetry": "Au (∥ b)", "relative_intensity": 14, "raman_active": false, "kinetic_energy": "O 71%, Mn 28%", "motion": "stretches Mn–O"}, {"frequency_cm-1": 522, "symmetry": "Au (∥ b)", "relative_intensity": 9, "raman_active": false, "kinetic_energy": "O 87%", "motion": "stretches Cu–O"}, {"frequency_cm-1": 528, "symmetry": "Bg", "relative_intensity": null, "raman_active": true, "kinetic_energy": "O 98%", "motion": "stretches Mn–O"}, {"frequency_cm-1": 528, "symmetry": "Bu (⊥ b)", "relative_intensity": 27, "raman_active": false, "kinetic_energy": "O 76%, Mn 22%", "motion": "stretches Mn–O"}, {"frequency_cm-1": 543, "symmetry": "Au (∥ b)", "relative_intensity": 14, "raman_active": false, "kinetic_energy": "O 85%", "motion": "stretches Mn–O"}, {"frequency_cm-1": 607, "symmetry": "Bg", "relative_intensity": null, "raman_active": true, "kinetic_energy": "O 99%", "motion": "stretches Mn–O"}, {"frequency_cm-1": 621, "symmetry": "Ag", "relative_intensity": null, "raman_active": true, "kinetic_energy": "O 100%", "motion": "stretches Mn–O"}]}, "structure": {"cell": {"a": 9.092, "b": 9.65, "c": 6.635, "beta": 93.45}, "sites": [["Sr", "4e", 0, 0.1018, 0.25], ["Sr", "8f", 0.1843, 0.4262, 0.38], ["Cu", "4e", 0, 0.7009, 0.25], ["Mn", "4c", 0.25, 0.25, 0], ["O", "8f", 0.0622, 0.3356, 0.0393], ["O", "8f", 0.1478, 0.0821, 0.9278], ["O", "8f", 0.2166, 0.3118, 0.7233]], "relaxed_in": "r²SCAN+U (U = 1.7 eV on Mn)", "starting_structure": "a calculated one from the Open Quantum Materials Database"}, "ground_state": {"method": "r²SCAN+U", "program": "dft", "energy_above_hull_meV_per_atom": 16, "magnetic_order": "antiferromagnetic"}, "notes_on_the_results": {"notes": ["The Born charges, as means over directions and each element's atoms, are 2.62 for Sr, 1.62 for Cu, 3.74 for Mn and −2.21 for O. A line's dipole needn't follow from the mean Born charges, since their principal values run from 2.07 to 3.11 for Sr, from 0.58 to 3.06 for Cu, from 2.59 to 4.94 for Mn and from −3.38 to −1.33 for O.", "The remaining notes are on the crystal's structure and ground state.", "The crystal has moments on Cu, which has no U, and in our tests on such compounds the gap in r²SCAN+U was typically a third of HSE06's."]}, "run_times": {"this_property": ["r²SCAN+U finite-difference Γ-point phonons with their ground state (22 atoms, 48 k-points, spin-polarised): 43 min on 16 vCPUs (Intel Xeon).", "r²SCAN+U single point with Berry-phase polarisation, 67 runs (22 atoms, 5×5×5 k-mesh, spin-polarised): 49 s to 2.4 min each on 16 vCPUs (Intel Xeon), summing to 99 min.", "HSE06 single point (22 atoms, 16 k-points, spin-polarised): 57 s on 16 vCPUs (Intel Xeon).", "HSE06 DFPT permittivity and Born charges with their ground state (22 atoms, 16 k-points, further k-points of its own for the field's response, spin-polarised): 12 min on 32 vCPUs (Intel Xeon).", "Together these used 45 vCPU-hours."]}}